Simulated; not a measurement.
{"formula": "Rb2MnSnS4", "space_group": "I-4", "property": "altermagnetism and spin splitting", "method": {"name": "r²SCAN+rVV10", "program": "dft", "known_error": "Its classing of a given order agreed with a second analysis for all 137 antiferromagnets in our tests, so it is as sure as the calculated order and structure."}, "notes": ["In the calculated order, spins are opposed in all of the Mn–Mn pairs at 6.69 Å and in none at 7.34 Å. The real crystal's pattern can be another.", "The values leave out spin–orbit coupling.", "The remaining notes are on the crystal's structure and ground state.", "Without a U, the gap in r²SCAN+rVV10 of a compound with moments on an open d shell can be several times too narrow.", "r²SCAN+rVV10 can choose the wrong magnetic order, or give one to a crystal that really has none."], "values": {"is_altermagnet": false, "largest_spin_moment_within_a_sphere_μB": 4.16}, "structure": {"cell": {"a": 7.343, "c": 8.434}, "sites": [["Rb", "2a", 0, 0, 0], ["Rb", "2c", 0, 0.5, 0.25], ["Mn", "2b", 0, 0, 0.5], ["Sn", "2d", 0, 0.5, 0.75], ["S", "8g", 0.1534, 0.2602, 0.6086]], "relaxed_in": "r²SCAN+rVV10", "starting_structure": "a calculated one from the Alexandria database"}, "ground_state": {"method": "r²SCAN+rVV10", "program": "dft", "energy_above_hull_meV_per_atom": 21, "magnetic_order": "antiferromagnetic"}, "notes_on_the_results": {"notes": ["It isn't an altermagnet, since a translation takes one spin's atoms to the other's, which makes the two spins' bands the same at every k-point. None of the orders that were searched is one."]}}